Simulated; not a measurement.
{"formula": "YMg4S5", "space_group": "I4/mmm", "property": "electric field gradients and quadrupole couplings", "method": {"name": "r²SCAN", "program": "dft", "known_error": "In our tests on 74 crystals, 83 quadrupole couplings of various elements lay typically 10% from the measured ones, and within 25% four times in five, though small ones can be far off."}, "notes": ["The gradients are for atoms at rest. Vzz is the tensor's principal value of largest size. A coupling is the size of eQVzz/h, for the isotope's tabulated quadrupole moment Q (Stone, IAEA, INDC(NDS)-0833, 2021). A site's number counts its element's sites in the structure's order."], "caution": "Some of these results are doubtful; see the notes after them.", "structure": {"cell": {"a": 3.746, "c": 26.529}, "sites": [["Y", "2a", 0, 0, 0], ["Mg", "4e", 0, 0, 0.2018], ["Mg", "4e", 0, 0, 0.3964], ["S", "2b", 0, 0, 0.5], ["S", "4e", 0, 0, 0.1048], ["S", "4e", 0, 0, 0.2989]], "relaxed_in": "r²SCAN", "starting_structure": "a calculated one from the Alexandria database"}, "values": {"sites": {"Y": {"Vzz_1e21_V_per_m2": 6.28, "asymmetry": 0.0}, "Mg1": {"Vzz_1e21_V_per_m2": -0.46, "asymmetry": 0.0, "Vzz_axis": "along c (towards a neighbouring S)", "isotope": "25Mg", "quadrupole_coupling_size_MHz": 2.21, "highest_NQR_line_MHz": 0.662}, "Mg2": {"Vzz_1e21_V_per_m2": 0.11, "asymmetry": 0.0, "Vzz_axis": "along c (towards a neighbouring S)", "isotope": "25Mg", "quadrupole_coupling_size_MHz": 0.539, "highest_NQR_line_MHz": 0.162}, "S1": {"Vzz_1e21_V_per_m2": 5.43, "asymmetry": 0.0, "isotope": "33S", "quadrupole_coupling_size_MHz": 9.11, "highest_NQR_line_MHz": 4.56}, "S2": {"Vzz_1e21_V_per_m2": -1.52, "asymmetry": 0.0, "isotope": "33S", "quadrupole_coupling_size_MHz": 2.55, "highest_NQR_line_MHz": 1.27}, "S3": {"Vzz_1e21_V_per_m2": 0.07, "asymmetry": 0.0, "isotope": "33S", "quadrupole_coupling_size_MHz": 0.121, "highest_NQR_line_MHz": 0.06}}}, "ground_state": {"method": "r²SCAN", "program": "dft", "energy_above_hull_meV_per_atom": 70, "magnetic_order": "none"}, "notes_on_the_results": {"notes": ["At Y, S1, S2 and S3, a coarser mesh of k-points may change the gradient by up to a quarter, or by 0.04 × 10²¹ V/m² where it is small."]}, "run_times": {"this_property": ["r²SCAN single point with electric field gradients, 2 runs (10 atoms): 5 s (2,048 k-points) and 7 s (1,152 k-points) on 16 vCPUs (AMD EPYC)."]}}